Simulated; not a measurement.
{"formula": "ZrGe", "space_group": "Pnma", "property": "core-level shift in X-ray photoemission", "of": {"line": "Zr 3d", "reference": "zirconium, in space group 194"}, "method": {"name": "r²SCAN without spin–orbit coupling, with a core electron lifted to the Fermi level on one atom in a supercell of 32 atoms, and the valence electrons relaxed (ΔSCF). Our own script subtracts the reference crystal's result", "program": "VASP 6.6.1", "known_error": "In our tests on 43 lines of metals it missed the measured shifts by 0.3 eV on average, and Pd's and Pt's in intermetallics were about 0.6 too high."}, "notes": ["A positive shift is a higher binding energy than the reference's. The initial-state part is from the level's depth in the ground state, and the screening part is positive where the hole is screened less well than in the reference. Satellites, vibrations and surfaces are left out.", "The level's depth is from the crystal's own cell, and the screening part from two runs of the supercell with the same settings, with the hole and without. There the hole's atom is a species of its own, and the others may have softer PAW files.", "The reference was calculated at its measured structure."], "structure": {"cell": {"a": 7.103, "b": 3.916, "c": 5.408}, "sites": [["Zr", "4c", 0.1773, 0.25, 0.1314], ["Ge", "4c", 0.0476, 0.25, 0.6531]], "relaxed_in": "r²SCAN", "starting_structure": "a calculated one from the Materials Project"}, "values": {"binding_energy_from_the_fermi_level_eV": 179.36, "binding_energy_shift_eV": 0.56, "initial_state_part_eV": 0.4, "screening_part_eV": 0.16, "counted_from": "the Fermi level", "reference_counted_from": "the Fermi level"}, "ground_state": {"method": "r²SCAN", "program": "our DFT code", "energy_above_hull_meV_per_atom": 0, "magnetic_order": "none"}, "run_times": {"this_property": ["VASP, r²SCAN ground state with its core levels, 2 runs: 45 s (2 atoms, 5,733 k-points) and 84 s (8 atoms, 600 k-points) on 16 vCPUs (AMD EPYC).", "VASP, r²SCAN ΔSCF core-level binding energy from a ground state and a core-hole run, 2 runs: 3.2 min (32 atoms, 45 k-points) and 9.2 min (36 atoms, 48 k-points) on 16 vCPUs (AMD EPYC).", "Together these used 3.9 vCPU-hours.", "Its runs, timed or not, include those on its reference."]}}